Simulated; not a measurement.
{"formula": "NaAu4Ga2", "space_group": "P2_1/c", "property": "plasma frequency and Fermi velocity", "method": {"name": "r²SCAN", "program": "The DFT code and BoltzTraP2 26.3.1", "known_error": "In our tests on 28 metals, its plasma frequencies missed the measured ones by 13% in the median and were mostly too high, most of all in the magnets Fe and FeSn, at 1.7 and 2.6 times the measured."}, "notes": ["BoltzTraP2 interpolated the bands from 6460 irreducible k-points. The sums over the Fermi surface are at 300 K, without spin–orbit coupling. The plasma frequency is Drude's, unscreened. All electrons are taken to have one mean free path λ, which isn't calculated. Correlations that make electrons heavier are left out."], "structure": {"cell": {"a": 8.267, "b": 7.387, "c": 9.293, "beta": 115.38}, "sites": [["Na", "4e", 0.2122, 0.0443, 0.1757], ["Au", "4e", 0.1486, 0.7191, 0.9267], ["Au", "4e", 0.167, 0.1019, 0.8403], ["Au", "4e", 0.3636, 0.1066, 0.5368], ["Au", "4e", 0.3801, 0.6463, 0.2666], ["Ga", "4e", -0.0002, 0.1303, 0.3855], ["Ga", "4e", 0.4849, 0.671, 0.5848]], "relaxed_in": "r²SCAN", "starting_structure": "a measured one from the Crystallography Open Database"}, "values": {"plasma_frequency_eV": 3.73, "rms_fermi_velocity_1e5_m_per_s": 6.86, "resistivity_times_mean_free_path_1e-16_ohm_m2": 25.5, "lowest_plasma_frequency_eV": 3.28, "highest_plasma_frequency_eV": 4.11, "resistivity_times_mean_free_path_along_best_axis_1e-16_ohm_m2": 21.5, "resistivity_times_mean_free_path_along_worst_axis_1e-16_ohm_m2": 32.7}, "ground_state": {"method": "r²SCAN", "program": "dft", "energy_above_hull_meV_per_atom": 0, "magnetic_order": "none"}, "notes_on_the_results": {"notes": ["The plasma frequency is 4.11 eV along [101], 3.75 at 8° from [10−1] and 3.28 along b, with a root mean square of 3.73. On their own k-mesh, these sums have 0.21 states per eV and atom at the Fermi level.", "The resistivity times λ is 21.5 × 10⁻¹⁶ Ω m² at 19° from the normal to the bc plane, 24.7 at 19° from c and 32.7 along b, with a harmonic mean of 25.5."]}, "run_times": {"this_property": ["r²SCAN single point with band energies, 24 runs (28 atoms, 96 k-points): from 45 s (bands at 126 k-points) to 4.7 min (bands at 646 k-points) on 16 vCPUs, summing to 52 min.", "BoltzTraP2, band interpolation and Boltzmann transport, 5 runs (28 atoms, 8 bands): from 3 s (48 irreducible k-points) to 27 s (2,394 irreducible k-points) on 4 vCPUs (AMD EPYC), summing to 45 s.", "BoltzTraP2, band interpolation and Boltzmann transport (28 atoms, 8 bands, 6,460 irreducible k-points): 2.0 min on 32 vCPUs (AMD EPYC).", "Together these used 15 vCPU-hours."]}}